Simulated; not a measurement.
{"formula": "PrAgOSe", "space_group": "P4/nmm", "property": "band gap", "method": {"name": "HSE06, without phonons or spin–orbit coupling", "program": "our DFT code", "known_error": "In our tests on 80 compounds of Cu or Ag, HSE06 missed the measured gap by 0.35 eV on average, and was usually too narrow."}, "notes": ["Real 4f levels can lie within the gap, and absorb light below it.", "The remaining notes are on the crystal's structure and ground state.", "Pr is calculated as trivalent, with its 4f electrons held in the core, so their moment and levels are left out. Its PAW file is pslibrary's, regenerated with an added f projector that was set by agreement with VASP.", "Pr's filled 4f level can really lie above the anions' bands, and narrow the gap greatly. Pr₂O₃'s measured optical gap is 3.9 eV (quoted by Boust et al., arXiv:2110.00400), while in our test HSE06 gave 5.3 with Pr's 4f shell frozen."], "values": {"band_gap_eV": 2.08, "gap_type": "direct", "valence_top_at": "Γ", "conduction_bottom_at": "Γ", "least_direct_gap_eV": 2.08}, "structure": {"origin_choice": 2, "cell": {"a": 4.095, "c": 9.449}, "sites": [["Ag", "2a", 0.75, 0.25, 0], ["Pr", "2c", 0.25, 0.25, 0.3733], ["O", "2b", 0.75, 0.25, 0.5], ["Se", "2c", 0.25, 0.25, 0.8012]], "relaxed_in": "r²SCAN", "starting_structure": "a calculated one, made by putting other elements into a structure from the Materials Project or the Crystallography Open Database and relaxing it with the learned potential PET-OMat"}, "ground_state": {"method": "r²SCAN", "program": "our DFT code", "energy_above_hull_meV_per_atom": 0, "band_gap_eV": 1.59, "magnetic_order_without_4f_moments": "none"}, "run_times": {"this_property": ["Our DFT code, HSE06 single point (8 atoms, 64 k-points): 22 s on 16 vCPUs (Intel Xeon)."]}}